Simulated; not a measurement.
{"formula": "C6H6N9Na3O3", "space_group": "P-62c", "property": "refractive index and optical absorption", "method": {"name": "r²SCAN+rVV10 by independent particles, moved to HSE06's gap, without excitons, local fields, phonons or spin–orbit coupling", "program": "dft", "known_error": "In our tests on 54 crystals with direct gaps over 1.2 eV, it missed the refractive index measured below the gap by 3% on average, while Abbe numbers were about a quarter too high, and absorption near the edge was often only half the measured."}, "notes": ["Local fields, which are strong in a molecule or a molecular ion, would lower the index most along its bonds, and can halve the birefringence, though they hardly changed a carbonate's.", "The remaining notes are on the crystal's structure and ground state.", "The gap in r²SCAN+rVV10 is typically 20 to 30% too narrow, by our tests."], "structure": {"cell": {"a": 10.169, "c": 6.396}, "sites": [["Na", "6g", 0.4052, 0, 0], ["C", "6h", 0.0615, 0.1485, 0.25], ["C", "6h", 0.1247, 0.7359, 0.25], ["O", "6h", 0.464, 0.2016, 0.25], ["N", "6h", 0.0838, 0.6059, 0.25], ["N", "6h", 0.118, 0.301, 0.25], ["N", "6h", 0.155, 0.0909, 0.25], ["H", "6h", 0.3564, 0.1785, 0.25], ["H", "6h", 0.5228, 0.3112, 0.25]], "relaxed_in": "r²SCAN+rVV10", "starting_structure": "a calculated one from the Materials Project"}, "values": {"refractive_index_at_long_wavelengths": 1.74, "electronic_permittivity": 3.01, "refractive_index_at_589_nm": 1.78, "refractive_index_at_589_nm_by_polarisation": {"across c": 1.91, "along c": 1.47}, "birefringence_at_long_wavelengths": 0.401, "birefringence_at_589_nm": 0.444, "abbe_number": 24, "onset_of_direct_absorption_at_1_per_μm_eV": 5.1, "onset_above_band_gap_eV": 0.01, "onset_of_direct_absorption_at_10_per_μm_eV": 5.1, "direct_absorption_at_589_nm_per_μm": 0, "efficiency_of_an_ideal_solar_cell_0.5_μm_thick_by_direct_absorption_percent": 0.0}, "ground_state": {"method": "r²SCAN+rVV10", "program": "dft", "energy_above_hull_meV_per_atom": 117, "magnetic_order": "none"}, "notes_on_the_results": {"notes": ["Every transition is moved up by 0.88 eV, which makes the least direct gap 5.10 eV, as in HSE06. That is also its band gap, to within 0.02 eV.", "The transition across r²SCAN+rVV10's least direct gap, at M, is allowed: its Kane energy 2|p|²/m is 1.52 eV, as a mean over polarisations (2.3 across c and 0.00 along c). Another strong transition lies only 0.07 eV higher, and isn't counted.", "Some polarisation reaches 1 per μm at 5.10 eV, and at 5.31 eV all of them do, a spread of 0.21 eV. By axis, it is first reached at 5.10 eV across c and 5.31 eV along c.", "Up to 12 eV, the mean ε₂, smoothed by 0.1 eV, has peaks of 6.7 at 5.3 eV, 4.4 at 8.3 eV, 2.4 at 9.0 eV and 1.4 at 10.2 eV.", "The onsets share the error of HSE06's gap. In our tests on crystals other than halides to which it gave 4 to 6 eV, HSE06 missed 14 measured band gaps by 0.4 eV on average, nearly always too narrow, and 28 edges of absorption by as much, either way."]}, "run_times": {"this_property": ["HSE06 single point with band energies (54 atoms, 12 k-points, bands at 4 k-points): 57 s on 16 vCPUs (AMD EPYC).", "r²SCAN+rVV10 single point with independent-particle optics (54 atoms, 45 k-points, 255 bands, k·p interpolation between the k-points): 36 s on 16 vCPUs (AMD EPYC).", "r²SCAN+rVV10 single point with independent-particle optics (54 atoms, 45 k-points, 1 k-point for the optics, 84 empty bands): 30 s on 16 vCPUs (AMD EPYC).", "Together these used 33 vCPU-minutes."]}}